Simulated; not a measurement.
{"series": "Pt(acac)2* + H* → Pt(acac)* + Hacac* (Hacac is acetylacetone (enol), C5H8O2) (acac is acetylacetonate, C5H7O2), on the clean faces of conductors", "what_changes": "the face", "about": "These values are gathered from the members' own records, and the series may have further members that aren't given here. A pair of members is compared in the methods that have both. The methods disagree on it if two put it in opposite orders, each by more than any stated margin, and it's otherwise too close to tell if one is within that margin. Signs are counted likewise. A percentage is null where the mean size is within the margin. Agreement between methods doesn't show that they're right.", "quantities": [{"quantity": "the reaction's energy, in eV", "methods_and_checks": ["Plane-wave PAW DFT. rev-vdW-DF2 made the structures and vibrations, from starts that learned potentials proposed, and r²SCAN+rVV10, optB88-vdW and RPBE are single points on those structures. optB88-vdW is close kin to rev-vdW-DF2, so their agreement shows little, and RPBE has no dispersion, so it binds large fragments too weakly. A star marks what is adsorbed. Each fragment is alone in its cell on a clean face, where a film that grows is crowded and rough. Energies are electronic, with no zero-point energy unless they say so. Against 9 binding energies of H, O and small molecules on Ru, Rh and Ir, derived from measurements, the mean absolute error was 0.33 eV (29% of the mean size) in rev-vdW-DF2, 0.49 (43%) in r²SCAN+rVV10, 0.33 (29%) in optB88-vdW and 0.29 (25%) in RPBE. In rev-vdW-DF2, all of them were too strong. RPBE's error is mostly that of NH₃ and two alkanes, which it binds too weakly or not at all. In rev-vdW-DF2, 7 differences between them of over 0.2 eV (0.61 on average) were 25% off, and 100% had the right sign. So rev-vdW-DF2 missed our pass mark (0.2 eV and 25%, with differences under 50% off and 85% right in sign). Trends between faces are barely tested. No measured case had a halogen, a precursor or a large ligand, or was on Mo or a compound. In all 26 whole reactions that were checked against tabulated enthalpies (of metal halides, carbonyls and RuO₄), all four methods put the way from the gaseous precursor to the film too far uphill, by a mean 1.6 to 1.9 eV a molecule (47% to 57% of the mean size). Their spread doesn't show this error, and how it's shared among the steps is unknown."], "members": [{"member": "Pt(111)", "note": "Pt(acac)2* is taken as it lands from the gas, with no full bond from its Pt to the slab. A form with one may be much lower, and may be the one in which it lands on another face.", "rev-vdW-DF2": 0.18, "r²SCAN+rVV10": 0.35, "optB88-vdW": 0.24, "RPBE": -0.61}, {"member": "PtSi(011)", "rev-vdW-DF2": -2.72, "r²SCAN+rVV10": -2.95, "optB88-vdW": -2.54, "RPBE": -2.01}], "agreement": {"margin": 0.05, "all methods but RPBE": {"on_each_member's_sign": {"agree": 2, "disagree": 0}, "on_each_pair's_order": {"agree": 1, "disagree": 0}}, "all methods": {"on_each_member's_sign": {"agree": 1, "disagree": 1}, "on_each_pair's_order": {"agree": 1, "disagree": 0}}, "r²SCAN+rVV10 against rev-vdW-DF2": {"on_each_member's_sign": {"agree": 2, "disagree": 0}, "on_each_pair's_order": {"agree": 1, "disagree": 0}, "mean_difference": -0.03, "mean_absolute_difference_as_percent_of_the_mean_size": 13.8, "mean_absolute_difference_in_changes_between_members_as_percent_of_their_mean_size": 13.8}, "optB88-vdW against rev-vdW-DF2": {"on_each_member's_sign": {"agree": 2, "disagree": 0}, "on_each_pair's_order": {"agree": 1, "disagree": 0}, "mean_difference": 0.12, "mean_absolute_difference_as_percent_of_the_mean_size": 8.3, "mean_absolute_difference_in_changes_between_members_as_percent_of_their_mean_size": 4.1}, "RPBE against rev-vdW-DF2": {"on_each_member's_sign": {"agree": 1, "disagree": 1}, "on_each_pair's_order": {"agree": 1, "disagree": 0}, "mean_difference": -0.04, "mean_absolute_difference_as_percent_of_the_mean_size": 51.7, "mean_absolute_difference_in_changes_between_members_as_percent_of_their_mean_size": 51.7}}}, {"quantity": "the barrier, as the rise from the reactants to the highest of them, the top and the products, in eV", "methods_and_checks": ["Plane-wave PAW DFT. rev-vdW-DF2 made the structures and vibrations, from starts that learned potentials proposed, and r²SCAN+rVV10, optB88-vdW and RPBE are single points on those structures. optB88-vdW is close kin to rev-vdW-DF2, so their agreement shows little, and RPBE has no dispersion, so it binds large fragments too weakly. A star marks what is adsorbed. Each fragment is alone in its cell on a clean face, where a film that grows is crowded and rough. Energies are electronic, with no zero-point energy unless they say so. Against 15 barriers of small molecules on Ru, Rh, Ir and NiAl, derived from measurements (three are those of functionals that match molecular beams, one of them RPBE), the mean absolute error was 0.41 eV (46% of the mean size) in rev-vdW-DF2, 0.50 (55%) in r²SCAN+rVV10, 0.35 (39%) in optB88-vdW and 0.16 (18%) in RPBE. On average rev-vdW-DF2 put the 7 from the gas 0.56 eV (77%) too low, the 5 splittings on the surface 0.29 eV (31%) too low and the 3 recombinations 0.28 eV (22%) too high. In rev-vdW-DF2, 29 differences between them of over 0.2 eV (0.87 on average) were 58% off, and 86% had the right sign. So rev-vdW-DF2 missed our pass mark (0.2 eV and 25%, with differences under 50% off and 85% right in sign). RPBE met it. Trends between faces are barely tested. No measured case had a halogen, a precursor or a large ligand, or was on Mo or a silicide. In all 26 whole reactions that were checked against tabulated enthalpies (of metal halides, carbonyls and RuO₄), all four methods put the way from the gaseous precursor to the film too far uphill, by a mean 1.6 to 1.9 eV a molecule (47% to 57% of the mean size). Their spread doesn't show this error, and how it's shared among the steps is unknown."], "members": [{"member": "Pt(111)", "note": "Pt(acac)2* is taken as it lands from the gas, with no full bond from its Pt to the slab. A form with one may be much lower, and may be the one in which it lands on another face. ", "r²SCAN+rVV10": 1.47, "optB88-vdW": 1.39, "RPBE": 1.58}, {"member": "PtSi(011)", "note": "The reactants are still whole on both sides of this saddle, so it only changes how they're bound. ", "r²SCAN+rVV10": 1.38, "optB88-vdW": 1.33, "RPBE": 1.97}]}]}